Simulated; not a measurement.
{"formula": "LaScSe3", "space_group": "Pnma", "property": "phonon spectrum", "method": {"name": "harmonic phonons by finite displacements in r²SCAN+rVV10", "program": "The DFT code for the forces and phonopy 4.13 for the interpolation, with our own scripts for the force constants and sums", "known_error": "In our tests of r²SCAN on insulators without moments, the highest optical frequency at Γ, without any longitudinal shift, was typically 1.3% from the measured one (91 crystals) and the entropy at 298 K 1.2% (62), with nine in ten within about 6 and 4%, but one soft polar mode was 30% too low."}, "notes": ["The force constants are from frozen waves at 8 distinct wavevectors, on a superlattice that is at least 8 Å across. The softest waves were calculated again with more k-points.", "The band gap in r²SCAN+rVV10 is too small for Born charges, so the LO–TO splitting is left out near Γ, and the top of each band of modes may be too low. So may the highest frequency, and any gap between the bands may be too wide or not be real.", "On a superlattice under 10 Å across the displacements may be off by 5% or more, since it has few of the long waves on which they rest.", "The sums over the modes are given whether or not the crystal survives to each temperature, and leave out anharmonicity and thermal expansion.", "An instability between the calculated wavevectors could be missed, as could a weak one to a uniform strain.", "The Debye temperature is that of a Debye spectrum with the same mean frequency, and can lie far from the usual one, which rests on the sound waves.", "The dispersion's lines are in the reciprocal axes of the conventional cell, and run from Γ up to the wave that doubles the primitive cell. A point with * is interpolated, which is least sure for the lowest branches, and can make a real mode imaginary. On a superlattice under 10 Å across, a low mode with * can be off by half or more, as one was in our test of HfVGe. Without the LO–TO splitting, its longitudinal modes may be too low at ζ = 0, and any interpolated point is less sure.", "Wavevectors q are in the reciprocal axes of the conventional cell."], "caution": "Some of these results are doubtful; see the notes after them.", "values": {"has_imaginary_modes": false, "highest_frequency_cm-1": 318, "optical_frequencies_at_gamma_cm-1": [44, 56, 58, 62, 66, 66, 71, 80, 85, 85, 87, 93, 96, 104, 105, 106, 110, 110, 110, 110, 112, 113, 114, 118, 121, 126, 128, 130, 132, 134, 141, 142, 144, 147, 147, 156, 156, 160, 165, 171, 173, 184, 185, 188, 192, 199, 199, 200, 200, 222, 233, 238, 238, 267, 275, 285, 312], "frequencies_at_zone_boundary_cm-1": {"q = (0, 0, 1/2)": [28, 28, 33, 33, 53, 53, 66, 66, 69, 69, 76, 76, 86, 86, 96, 96, 100, 100, 103, 103, 112, 112, 114, 114, 119, 119, 124, 124, 126, 126, 138, 138, 141, 141, 145, 145, 147, 147, 156, 156, 167, 167, 171, 171, 184, 184, 184, 184, 200, 200, 201, 201, 227, 227, 238, 238, 277, 277, 312, 312], "q = (1/2, 0, 0)": [40, 40, 54, 54, 61, 61, 66, 66, 69, 69, 78, 78, 80, 80, 88, 88, 100, 100, 102, 102, 115, 115, 116, 116, 119, 119, 122, 122, 124, 124, 135, 135, 138, 138, 139, 139, 144, 144, 164, 164, 171, 171, 173, 173, 190, 190, 190, 190, 196, 196, 197, 197, 230, 230, 254, 254, 273, 273, 299, 299], "q = (1/2, 0, 1/2)": [43, 43, 49, 49, 60, 60, 60, 60, 67, 67, 84, 84, 84, 84, 91, 91, 98, 98, 103, 103, 113, 113, 116, 116, 119, 119, 122, 122, 129, 129, 130, 130, 138, 138, 138, 138, 139, 139, 164, 164, 171, 171, 176, 176, 190, 190, 192, 192, 195, 195, 196, 196, 230, 230, 249, 249, 280, 280, 297, 297], "q = (0, 1/2, 0)": [60, 60, 65, 65, 78, 78, 83, 83, 83, 83, 87, 87, 102, 102, 104, 104, 108, 108, 110, 110, 119, 119, 121, 121, 124, 124, 125, 125, 133, 133, 140, 140, 141, 141, 142, 142, 149, 149, 157, 157, 162, 162, 166, 166, 185, 185, 192, 192, 197, 197, 202, 202, 226, 226, 228, 228, 279, 279, 280, 280], "q = (0, 1/2, 1/2)": [60, 60, 65, 65, 78, 78, 81, 81, 84, 84, 88, 88, 104, 104, 104, 104, 109, 109, 110, 110, 116, 116, 122, 122, 125, 125, 128, 128, 131, 131, 139, 139, 139, 139, 144, 144, 152, 152, 156, 156, 163, 163, 164, 164, 186, 186, 192, 192, 196, 196, 203, 203, 226, 226, 228, 228, 279, 279, 280, 280], "q = (1/2, 1/2, 0)": [61, 61, 61, 61, 82, 82, 82, 82, 92, 92, 92, 92, 103, 103, 103, 103, 109, 109, 109, 109, 119, 119, 119, 119, 124, 124, 124, 124, 130, 130, 130, 130, 138, 138, 138, 138, 155, 155, 155, 155, 171, 171, 171, 171, 190, 190, 190, 190, 201, 201, 201, 201, 223, 223, 223, 223, 282, 282, 282, 282], "q = (1/2, 1/2, 1/2)": [61, 61, 61, 61, 83, 83, 83, 83, 91, 91, 91, 91, 103, 103, 103, 103, 110, 110, 110, 110, 120, 120, 120, 120, 124, 124, 124, 124, 127, 127, 127, 127, 142, 142, 142, 142, 155, 155, 155, 155, 170, 170, 170, 170, 190, 190, 190, 190, 201, 201, 201, 201, 223, 223, 223, 223, 282, 282, 282, 282]}, "dispersion_cm-1": {"(ζ, 0, 0)": {"ζ = 0": [0, 0, 0, 44, 56, 58, 62, 66, 66, 71, 80, 85, 85, 87, 93, 96, 104, 105, 106, 110, 110, 110, 111, 112, 113, 114, 118, 121, 126, 128, 130, 132, 134, 141, 142, 144, 147, 147, 156, 156, 160, 165, 171, 173, 184, 185, 188, 192, 199, 199, 200, 200, 222, 233, 238, 238, 267, 275, 285, 312], "ζ = 1/4*": [22, 29, 35, 42, 60, 63, 64, 65, 69, 71, 72, 82, 85, 88, 91, 92, 97, 103, 103, 106, 107, 114, 115, 117, 119, 121, 122, 124, 124, 127, 127, 132, 136, 141, 142, 142, 142, 144, 161, 161, 162, 168, 173, 174, 186, 187, 188, 191, 198, 198, 198, 198, 228, 232, 240, 249, 267, 276, 291, 308], "ζ = 1/2": [40, 40, 54, 54, 61, 61, 66, 66, 69, 69, 78, 78, 80, 80, 88, 88, 100, 100, 102, 102, 115, 115, 116, 116, 119, 119, 122, 122, 124, 124, 135, 135, 138, 138, 139, 139, 144, 144, 164, 164, 171, 171, 173, 173, 190, 190, 190, 190, 196, 196, 197, 197, 230, 230, 254, 254, 273, 273, 299, 299]}, "(0, ζ, 0)": {"ζ = 0": [0, 0, 0, 44, 56, 58, 62, 66, 66, 71, 80, 85, 85, 87, 93, 96, 104, 105, 106, 110, 110, 110, 111, 112, 113, 114, 118, 121, 126, 128, 130, 132, 134, 141, 142, 144, 147, 147, 156, 156, 160, 165, 171, 173, 184, 185, 188, 192, 199, 199, 200, 200, 222, 233, 238, 238, 267, 275, 285, 312], "ζ = 1/4*": [50, 51, 56, 72, 73, 75, 77, 77, 81, 91, 93, 95, 95, 95, 96, 101, 103, 105, 108, 110, 111, 112, 114, 117, 118, 121, 123, 124, 126, 129, 131, 132, 133, 135, 142, 147, 148, 151, 152, 155, 165, 165, 167, 171, 184, 191, 191, 191, 205, 209, 211, 214, 219, 220, 220, 222, 268, 272, 281, 295], "ζ = 1/2": [60, 60, 65, 65, 78, 78, 83, 83, 83, 83, 87, 87, 102, 102, 104, 104, 108, 108, 110, 110, 119, 119, 121, 121, 124, 124, 125, 125, 133, 133, 140, 140, 141, 141, 142, 142, 149, 149, 157, 157, 162, 162, 166, 166, 185, 185, 192, 192, 197, 197, 202, 202, 226, 226, 228, 228, 279, 279, 280, 280]}, "(0, 0, ζ)": {"ζ = 0": [0, 0, 0, 44, 56, 58, 62, 66, 66, 71, 80, 85, 85, 87, 93, 96, 104, 105, 106, 110, 110, 110, 111, 112, 113, 114, 118, 121, 126, 128, 130, 132, 134, 141, 142, 144, 147, 147, 156, 156, 160, 165, 171, 173, 184, 185, 188, 192, 199, 199, 200, 200, 222, 233, 238, 238, 267, 275, 285, 312], "ζ = 1/4*": [14, 17, 25, 40, 47, 60, 63, 68, 70, 71, 78, 79, 85, 86, 95, 97, 97, 101, 104, 107, 111, 112, 113, 113, 114, 122, 123, 123, 126, 128, 131, 135, 139, 141, 142, 144, 147, 147, 156, 156, 163, 166, 172, 172, 184, 184, 185, 189, 199, 199, 200, 202, 224, 231, 238, 238, 270, 283, 289, 317], "ζ = 1/2": [28, 28, 33, 33, 53, 53, 66, 66, 69, 69, 76, 76, 86, 86, 96, 96, 100, 100, 103, 103, 112, 112, 114, 114, 119, 119, 124, 124, 126, 126, 138, 138, 141, 141, 145, 145, 147, 147, 156, 156, 167, 167, 171, 171, 184, 184, 184, 184, 200, 200, 201, 201, 227, 227, 238, 238, 277, 277, 312, 312]}}, "density_of_states": {"bin_width_cm-1": 20, "percent_of_modes": [0, 1, 4, 9, 11, 16, 17, 10, 7, 8, 6, 5, 1, 3, 3, 1]}, "mean_frequency_cm-1": 143, "mean_frequency_by_element_cm-1": {"La": 95, "Sc": 205, "Se": 138}, "debye_temperature_of_the_mean_frequency_K": 274, "widest_gap_cm-1": 12, "branch_groups": [{"branches": 44, "range_cm-1": [0, 176], "kinetic_energy_percent": {"Se": 66, "La": 27}}, {"branches": 12, "range_cm-1": [183, 254], "kinetic_energy_percent": {"Se": 51, "Sc": 47}}, {"branches": 4, "range_cm-1": [266, 318], "kinetic_energy_percent": {"Sc": 80, "Se": 19}}], "zero_point_energy_meV_per_atom": 26.6, "vibrational_free_energy_meV_per_atom": {"50 K": 26, "100 K": 21, "200 K": -1, "298 K": -34, "600 K": -180, "1000 K": -432}, "vibrational_entropy_J_per_K_mol_atoms": {"50 K": 4.3, "100 K": 13.6, "200 K": 27.8, "298 K": 37.1, "600 K": 54.1, "1000 K": 66.8}, "isochoric_heat_capacity_J_per_K_mol_atoms": {"50 K": 8.9, "100 K": 17.6, "200 K": 22.6, "298 K": 23.8, "600 K": 24.7, "1000 K": 24.8}, "isochoric_specific_heat_at_298_K_J_per_g_K": 0.283, "mean_on_site_force_constant_N_per_m": {"La": 85, "Sc": 123, "Se": 99}, "rms_displacement_along_one_axis_at_298_K_Å": {"La": 0.095, "Sc": 0.091, "Se": 0.089}, "rms_displacement_along_one_axis_at_0_K_Å": {"La": 0.038, "Sc": 0.047, "Se": 0.042}, "rms_displacement_by_axis_at_298_K_Å": {"La": {"a": 0.11, "b": 0.078, "c": 0.094}, "Sc": {"a": 0.095, "b": 0.089, "c": 0.087}, "Se": {"a": 0.092, "b": 0.086, "c": 0.089}}}, "structure": {"cell": {"a": 8.43, "b": 4.096, "c": 14.088}, "sites": [["La", "4c", 0.0862, 0.25, 0.1735], ["Sc", "4c", 0.3401, 0.25, 0.9469], ["Se", "4c", 0.19, 0.25, 0.784], ["Se", "4c", 0.3433, 0.25, 0.514], ["Se", "4c", 0.4784, 0.25, 0.1152]], "relaxed_in": "r²SCAN+rVV10", "starting_structure": "a calculated one from the Alexandria database"}, "ground_state": {"method": "r²SCAN+rVV10", "program": "dft", "energy_above_hull_meV_per_atom": 21, "magnetic_order": "none"}, "notes_on_the_results": {"notes": ["With so small a gap the electrons are smeared by 0.15 eV, as a metal's are, which can put some of them across it.", "The zone's boundary is listed only where a wave doubles the cell. The softest mode there has 51% of its kinetic energy on Se and 41% on La, and moves the atoms mostly along a. La moves furthest.", "The remaining notes are on the crystal's structure and ground state.", "The crystal lies 21 meV per atom above another structure of this formula, one from our own calculations in space group Pnma too but with its atoms arranged differently.", "In r²SCAN+rVV10, a gap as narrow as this crystal's is often half the real one, or less."]}, "run_times": {"this_property": ["r²SCAN+rVV10 single point, 94 runs: from 17 s (20 atoms, 96 k-points) to 3.0 min (40 atoms, 96 k-points) on 16 vCPUs, summing to 2.1 h.", "phonopy, phonon spectrum and thermal properties from given force constants (20 atoms): 2 s on 4 vCPUs (Intel Xeon).", "phonopy, phonon density of states from given force constants (20 atoms): 2 s on 4 vCPUs (Intel Xeon).", "phonopy, phonon dispersion from given force constants (20 atoms): 1 s on 4 vCPUs (Intel Xeon).", "Together these used 33 vCPU-hours."]}}